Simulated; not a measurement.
{"formula": "Cu3GeS4", "space_group": "Pmn2_1", "property": "electric field gradients and quadrupole couplings", "method": {"name": "r²SCAN", "program": "dft", "known_error": "In our tests on 74 crystals, 83 quadrupole couplings of various elements lay typically 10% from the measured ones, and within 25% four times in five, though small ones can be far off."}, "notes": ["The gradients are for atoms at rest. Vzz is the tensor's principal value of largest size. A coupling is the size of eQVzz/h, for the isotope's tabulated quadrupole moment Q (Stone, IAEA, INDC(NDS)-0833, 2021). A site's number counts its element's sites in the structure's order."], "caution": "Some of these results are doubtful; see the notes after them.", "structure": {"cell": {"a": 7.332, "b": 6.379, "c": 6.144}, "sites": [["Cu", "2a", 0, 0.1599, 0], ["Cu", "4b", 0.2498, 0.3309, 0.4996], ["Ge", "2a", 0, 0.8321, 0.5042], ["S", "2a", 0, 0.1634, 0.6318], ["S", "2a", 0, 0.8293, 0.1367], ["S", "4b", 0.2507, 0.3344, 0.1303]], "relaxed_in": "r²SCAN", "starting_structure": "a calculated one from the Open Quantum Materials Database"}, "values": {"sites": {"Cu1": {"Vzz_1e21_V_per_m2": -1.28, "asymmetry": 0.76, "Vzz_axis": "towards a neighbouring S", "isotope": "63Cu", "quadrupole_coupling_size_MHz": 6.8, "highest_NQR_line_MHz": 3.72}, "Cu2": {"Vzz_1e21_V_per_m2": -1.52, "asymmetry": 0.73, "Vzz_axis": "towards a neighbouring S", "isotope": "63Cu", "quadrupole_coupling_size_MHz": 8.08, "highest_NQR_line_MHz": 4.38}, "Ge": {"Vzz_1e21_V_per_m2": -0.23, "asymmetry": 0.81, "isotope": "73Ge", "quadrupole_coupling_size_MHz": 1.09, "highest_NQR_line_MHz": 0.172}, "S1": {"Vzz_1e21_V_per_m2": 12.0, "asymmetry": 0.12, "isotope": "33S", "quadrupole_coupling_size_MHz": 20.1, "highest_NQR_line_MHz": 10.1}, "S2": {"Vzz_1e21_V_per_m2": 12.7, "asymmetry": 0.01, "isotope": "33S", "quadrupole_coupling_size_MHz": 21.3, "highest_NQR_line_MHz": 10.7}, "S3": {"Vzz_1e21_V_per_m2": 12.2, "asymmetry": 0.12, "isotope": "33S", "quadrupole_coupling_size_MHz": 20.4, "highest_NQR_line_MHz": 10.2}}}, "ground_state": {"method": "r²SCAN", "program": "dft", "energy_above_hull_meV_per_atom": 8, "magnetic_order": "none"}, "notes_on_the_results": {"notes": ["At Cu1, a coarser mesh of k-points changes the gradient by 5%.", "By Löwdin's projections, Cu1's d orbitals hold 9.71 electrons, and dxy + dx²−y² − (dxz + dyz)/2 − dz² is 0.00, with z along the axis of Vzz; Cu2's d orbitals hold 9.70 electrons, and dxy + dx²−y² − (dxz + dyz)/2 − dz² is −0.02, with z along the axis of Vzz. These counts move charge from anions to cations, so they compare only between sites with like neighbours, and to about 0.03 electron. A positive imbalance makes Vzz more positive, but uneven p orbitals, which aren't counted, often outweigh it.", "At Ge, S1, S2 and S3, a coarser mesh of k-points may change the gradient by up to a quarter, or by 0.04 × 10²¹ V/m² where it is small.", "Where the asymmetry is near 1, Vzz's sign and axis say little.", "The remaining notes are on the crystal's structure and ground state.", "The crystal lies 8 meV per atom above another structure of this formula, one from Alexandria in space group I-42m."]}, "run_times": {"this_property": ["r²SCAN single point with electric field gradients, 2 runs (16 atoms): 29 s (300 k-points) and 54 s (672 k-points) on 16 vCPUs (Intel Xeon).", "r²SCAN single point (16 atoms, 300 k-points): 44 s on 16 vCPUs (Intel Xeon).", "Together these used 34 vCPU-minutes."]}}